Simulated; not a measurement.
{"formula": "Sr2Cu3GaSn4", "space_group": "P-4m2", "property": "orbital make-up of the electronic states", "method": {"name": "r²SCAN, with Löwdin's projections of the states", "program": "our DFT code", "known_error": "In our tests on 61 crystals, our DFT code and VASP agreed within 0.05 eV on a centre and 1 point on a share nine times in ten, but another choice of orbitals often changes a share by 10 to 60% of itself, and typically moves a centre by 0.1 eV, or by 0.3 for an early metal's d and 0.7 for a metal's p."}, "notes": ["Our DFT code projects the states on free atoms' orbitals, made orthogonal by Löwdin's method, and our own script averages over energy, so counts and shares are approximate.", "A shell's centre is the mean energy of the middle 80% of its filled states, over all its element's atoms, and its marks are the means around their 10% and 90% points. Its count includes its share of the bonds, so a formally empty shell has one too.", "Energies are from the Fermi level, and states are counted down to −12 eV, or −17 for Ga 4s, Ga 4p, Sn 5s and Sn 5p. A shell may have gaps between its marks, so its centre is a mean and needn't be a level. Weight in a distant band can pull a mark far out, and the centre too.", "Densities of states are of both spins, and are converged to about 5%, except beside narrow peaks and in dips. Those at the Fermi level are averaged over about 0.1 eV, so beside a steep edge they take in its tail.", "The rest of the states lies in shells that aren't named, such as most elements' outer s, or in no orbital, as between the atoms. Most metals' empty p shells aren't projected on, so their neighbours' counts and shares take in part of that weight.", "The empty d shell of Sr is projected on for the shares, and not for the counts.", "The d shell of Sr is wide enough to take in part of the neighbours' states, so its weight at the Fermi level can be too high.", "These states are calculated without spin–orbit coupling, which would split Sn 5p."], "structure": {"cell": {"a": 4.506, "c": 11.193}, "sites": [["Sr", "2g", 0, 0.5, 0.249], ["Cu", "1a", 0, 0, 0], ["Cu", "2g", 0, 0.5, 0.6322], ["Ga", "1b", 0.5, 0.5, 0], ["Sn", "1c", 0.5, 0.5, 0.5], ["Sn", "1d", 0, 0, 0.5], ["Sn", "2g", 0, 0.5, 0.8627]], "relaxed_in": "r²SCAN", "starting_structure": "a calculated one from the Alexandria database"}, "values": {"filled_shells": {"Cu 3d": {"electrons_per_atom": 9.8, "centre_eV": -3.15, "lower_mark_eV": -3.8, "upper_mark_eV": -2.3}, "Ga 4s": {"electrons_per_atom": 1.2, "centre_eV": -6.84, "lower_mark_eV": -9.8, "upper_mark_eV": -2.2}, "Ga 4p": {"electrons_per_atom": 2.3, "centre_eV": -3.83, "lower_mark_eV": -8.3, "upper_mark_eV": -1.0}, "Sn 5s": {"electrons_per_atom": 1.5, "centre_eV": -7.47, "lower_mark_eV": -9.8, "upper_mark_eV": -2.5}, "Sn 5p": {"electrons_per_atom": 3.2, "centre_eV": -2.79, "lower_mark_eV": -6.3, "upper_mark_eV": -0.6}}, "states_at_the_fermi_level_per_eV_per_atom": 0.37, "mean_states_per_eV_per_atom_in_ranges_from_the_fermi_level": {"−1.5 to 0 eV": 0.43, "−0.3 to 0 eV": 0.37, "0 to 0.3 eV": 0.32, "0 to 1.5 eV": 0.23}, "shares_at_the_fermi_level_percent": {"Sn 5p": 53, "Sr 4d": 16, "Cu 3d": 10, "Sn 5s": 6, "Ga 4p": 4, "Ga 4s": 2, "the rest": 9}, "states_at_the_fermi_level_per_eV_per_atom_of_its_element": {"Sr 4d": 0.29, "Cu 3d": 0.13, "Ga 4s": 0.061, "Ga 4p": 0.15, "Sn 5s": 0.059, "Sn 5p": 0.5}}, "ground_state": {"method": "r²SCAN", "program": "our DFT code", "energy_above_hull_meV_per_atom": 34, "magnetic_order": "none"}, "notes_on_the_results": {"notes": ["Within 1.5 eV of the Fermi level the density of states, per eV and atom and averaged over about 0.1 eV, is highest (0.55) at −1.35 eV. Within 1.5 eV of the Fermi level it is lowest (0.18) at +0.70 eV."]}, "run_times": {"this_property": ["Our DFT code, r²SCAN single point with density of states, 2 runs (10 atoms, 256 k-points, 1,350-point k-mesh for the density of states): 38 s each on 16 vCPUs (AMD EPYC).", "Of these, the runs added for the analysis of the shells (methods run: r²SCAN) used 10 vCPU-minutes.", "Of these, the runs added for the analysis of the Fermi level (methods run: r²SCAN) used 10 vCPU-minutes.", "A calculation may also rest on runs that weren't added for it."]}}